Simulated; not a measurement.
{"formula": "Ag2MgSnS4", "space_group": "P-42m", "property": "quasiparticle band gap", "method": {"name": "G₀W₀ from r²SCAN with the DFT code's correction for the incomplete basis, without phonons or spin–orbit coupling, but for the values that name the coupling", "program": "The DFT code, with the basis correction from", "known_error": "In our tests on 29 compounds of Ag, G₀W₀ from r²SCAN with the basis correction and the self-energy's diagonal alone missed 16 measured band gaps by 0.2 eV on average (by 7% in the median) and by 0.4 at worst, and was too wide in 4 and too narrow in 12. It lay from 0.27 eV below to 0.70 eV above the 13 measured optical gaps, which excitons can lower, and differed from them by 9% in the median. Spin–orbit coupling was included in those tests."}, "notes": ["For the gap with spin–orbit coupling, each band edge is moved as the coupling moves it in r²SCAN.", "Excitons absorb light below this gap: by some tens of meV in a covalent semiconductor, by up to several tenths of an eV in an oxide, and by 1 to 4 eV where molecular ions or separate groups, such as NO₂⁻ or VO₄³⁻, hold them."], "caution": "The crystal's structure or ground state is in some doubt; see the notes after the results.", "values": {"band_gap_eV": 1.95, "gap_type": "direct", "valence_top_at": "Γ", "conduction_bottom_at": "Γ", "least_direct_gap_eV": 1.95, "numerical_error_eV": 0.25, "quasiparticle_weight_at_valence_top": 0.75, "quasiparticle_weight_at_conduction_bottom": 0.78, "gap_between_the_same_states_in_r²SCAN_eV": 0.94, "gap_between_the_same_states_with_bare_exchange_eV": 7.6, "band_gap_with_spin_orbit_eV": 1.92, "least_direct_gap_with_spin_orbit_eV": 1.92}, "structure": {"cell": {"a": 5.65, "c": 5.98}, "sites": [["Ag", "2e", 0.5, 0, 0], ["Mg", "1b", 0.5, 0.5, 0.5], ["Sn", "1c", 0, 0, 0.5], ["S", "4n", 0.2471, 0.2471, 0.2653]], "relaxed_in": "r²SCAN", "starting_structure": "a calculated one, made by putting other elements into a structure from the Materials Project or the Crystallography Open Database and relaxing it with the learned potential PET-OMat"}, "ground_state": {"method": "r²SCAN", "program": "dft", "energy_above_hull_meV_per_atom": 22, "band_gap_eV": 0.94, "band_gap_with_spin_orbit_eV": 0.92, "magnetic_order": "none"}, "notes_on_the_results": {"notes": ["On 64 k-points, with the screening and the empty bands cut off at 100 eV, G₀W₀'s gap is an unconverged 1.61 eV between the final edge states. Extrapolating the mesh, from 32 and 64 points, changes that by +0.05 eV. The DFT code's own correction for the incomplete basis, taken from two further runs on that finer mesh, one without it and one with it and with the program's own choice of bands and screening cutoff, changes it by +0.29 eV. The numerical error is about ±0.25 eV, mostly from the basis. The basis's share of that error isn't measured for this crystal, but is taken as 40% of the correction, and at least 0.25 eV.", "G₀W₀ more than doubles r²SCAN's gap, so it depends more than usual on that start. In our tests on 14 such crystals (with an extrapolated basis), a start from HSE06 gave 0.1 to 1.3 eV more, with a median of 0.45.", "The compact d levels of Ag converge very slowly with the basis in GW, so where they form a band edge, the gap rests on the DFT code's correction for that basis, and may be off by a few tenths of an eV.", "As is usual, this G₀W₀ takes only the self-energy's diagonal, and linearises the quasiparticle equation. The weights Z are from the runs without the basis correction.", "The DFT code gives the quasiparticle levels and their correction for the basis, and our own scripts extrapolate them in k-points and interpolate them onto a denser mesh of k-points.", "The remaining notes are on the crystal's structure and ground state.", "Another structure of this formula, one from Alexandria in space group I-4, lies 17 meV per atom below the crystal."]}, "run_times": {"this_property": ["G₀W₀@r²SCAN quasiparticle energies with their ground state (8 atoms, 32 k-points, 477 bands, 100 eV screening cutoff): 21 s on 4 vCPUs (AMD EPYC).", "G₀W₀@r²SCAN quasiparticle energies with their ground state (8 atoms, 64 k-points, 477 bands, 100 eV screening cutoff): 23 s on 16 vCPUs (AMD EPYC).", "r²SCAN single point with band energies (8 atoms, 128 k-points, bands at 11 k-points): 10 s on 4 vCPUs (AMD EPYC).", "G₀W₀@r²SCAN quasiparticle energies without the basis correction, with their ground state (8 atoms, 64 k-points, 477 bands, 100 eV screening cutoff): 2.8 min on 4 vCPUs (Intel Xeon).", "G₀W₀@r²SCAN quasiparticle energies with the basis correction, with their ground state (8 atoms, 64 k-points, 286 bands, 100 eV screening cutoff): 2.8 min on 4 vCPUs (Intel Xeon).", "r²SCAN+SOC single point with band energies (8 atoms, 5×5×5 k-mesh, with a search for the band edges over many further k-points): 11 s on 16 vCPUs (AMD EPYC).", "Together these used 33 vCPU-minutes."]}}